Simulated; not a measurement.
{"material": "amorphous Hf₅₁Zr₂₉Lu₁₂Si₈ oxynitride with 29% N", "nominal_atomic_percent": {"Hf": 18.93, "Lu": 4.45, "N": 18.24, "O": 44.65, "Si": 2.97, "Zr": 10.76}, "how_its_cells_were_made": "The learned potential PET-MAD-S 1.6 cooled 6 melts of about 102 atoms (starting temperature 4500 K) at 98 to 290 K/ps, with its pressure corrected to DFT's, to 45% of their starting temperature, and then to 300 K in a few ps. VASP, in r²SCAN+rVV10 without spin, then relaxed each glass's atoms and volume at 0 K. Springs kept the hot anions from pairing. So fast a quench leaves more disorder than a real glass has, and the composition may really crystallise or unmix.", "cells": 6, "density": {"method": "The volume that VASP's r²SCAN+rVV10 gave after the learned potential's quench.", "known_error": "It was 4% from the measured density (root mean square) in 45 oxide glasses and dense films.", "g_per_cm3": 7.97}, "thermal_conductivity": {"method": "Calculated by the harmonic theory of Allen and Feldman, in r²SCAN+rVV10 without spin, by our plane-wave PAW DFT code. That relaxed each cell's atoms again at its volume, to 0.003 eV/Å, and found its force constants by perturbation theory, at 500 eV and Γ. They were interpolated to 4×4×4 wavevectors, with the long-ranged forces of the Born charges. A mode's diffusivity sums its couplings to the others by the heat flux, and we gave that sum's delta function a Gaussian's standard deviation of 1.1 to 1.2 meV, which is four spacings of the lower half of the modes. The modes have Bose–Einstein statistics, and the structure is frozen at every temperature. Anharmonicity, the long free paths of sound waves, any electrons' heat and a film's interfaces are left out.", "known_error": "It usually reads low, and it failed its check on films. For about 55 bulk oxide glasses at room temperature, it gave a median 0.8 of the measured value, and 0.65 to 1.1 for eight in ten. About a quarter of those were measured as diffusivities, which we multiplied by our own heat capacities. For 19 oxide and nitride films the median was 0.8 too, but that range was 0.5 to 1.6, and it predicted the changes between one laboratory's films no better than assuming none. In–Zn and In–Ga–Zn oxides read 0.45 to 0.75, and no oxide of Hf or Zr could be checked. Other temperatures are nearly unchecked, and the cold values can be much lower still, as Si₃N₄'s was at 100 K.", "numerical_tests": "In tests on three to fourteen oxide cells each, other k-points, a higher cutoff or HSE06 moved the value at 300 K by under 2%. Twice the atoms moved Al₂O₃'s by 2%, and SiO₂'s by −1 ± 8%. VASP's force constants, with our own sum, agreed within 3% in two cells.", "at_300_k_w_per_m_k": 0.782, "its_standard_error_over_the_cells": 0.01, "by_cell_at_300_k_w_per_m_k": {"1": 0.8, "2": 0.742, "3": 0.765, "4": 0.808, "5": 0.808, "6": 0.767}, "thermal_diffusivity_at_300_k_mm2_per_s": 0.325, "by_temperature_w_per_m_k": {"100 K": 0.387, "150 K": 0.533, "200 K": 0.644, "250 K": 0.724, "300 K": 0.782, "400 K": 0.854, "500 K": 0.895, "600 K": 0.919}}, "minimum_thermal_conductivity": {"method": "Cahill and Pohl's formula, for comparison, with the speeds of sound from Voigt's averages of VASP's r²SCAN+rVV10 elastic constants. For those a learned potential proposed how the ions follow a strain.", "known_error": "For about 75 oxides and nitrides, the value at 300 K was a median 1.0 times the measured one, and 0.7 to 1.6 for eight in ten. Such cells' Young's moduli average about a fifth under the measured ones, so the speeds are probably a tenth low.", "longitudinal_and_transverse_speeds_km_per_s": [4.98, 2.57], "at_300_k_w_per_m_k": 0.92, "at_high_temperature_w_per_m_k": 1.0}, "thermodynamics": {"method": "Our harmonic sums over the same r²SCAN+rVV10 modes of our DFT code, at constant volume.", "known_error": "They weren't checked against measurements. They leave out anharmonicity, expansion, the glass transition and the configurational entropy.", "heat_capacity_j_per_g_k": {"100 K": 0.128, "150 K": 0.189, "200 K": 0.238, "250 K": 0.275, "300 K": 0.302, "400 K": 0.337, "500 K": 0.357, "600 K": 0.37}, "vibrational_entropy_at_300_k_j_per_k_and_mole_of_atoms": 20.1, "zero_point_energy_mev_per_atom": 69.5}, "vibrations": {"method": "Our sums over the same harmonic r²SCAN+rVV10 modes and Allen–Feldman diffusivities of our DFT code, with the cells pooled. A participation ratio is 1 where all atoms share a mode's energy equally.", "known_error": "They weren't checked against measurements. In four cells of various glasses, VASP's wavenumbers agreed within about 5 cm⁻¹ (root mean square). So small a cell describes the lowest band poorly, and overstates a localised mode's participation ratio.", "columns": ["per cent of the modes", "their mean diffusivity in mm²/s", "per cent of the conductivity at 300 K", "their mean participation ratio at Γ", "per cent of the infrared intensity at Γ, by the Born charges of every cell"], "by_wavenumber_per_cm": {"0 to 100": [10.0, 0.514, 20.9, 0.21, 1.0], "100 to 200": [19.0, 0.353, 26.4, 0.28, 4.1], "200 to 300": [15.2, 0.266, 14.8, 0.34, 16.7], "300 to 400": [13.2, 0.296, 12.7, 0.32, 25.8], "400 to 500": [13.4, 0.296, 11.2, 0.31, 19.8], "500 to 600": [11.8, 0.279, 7.9, 0.28, 15.0], "600 to 700": [7.4, 0.281, 4.0, 0.24, 6.5], "700 to 800": [4.9, 0.211, 1.6, 0.16, 3.9], "800 to 900": [3.2, 0.083, 0.3, 0.06, 3.4], "900 to 1000": [1.4, 0.067, 0.1, 0.04, 2.7], "1000 to 1100": [0.4, 0.025, 0.0, 0.02, 0.9], "1100 to 1200": [0.1, 0.036, 0.0, 0.02, 0.1]}}, "dielectric_response": {"method": "Perturbation theory in r²SCAN+rVV10 by our DFT code, on a shifted 2×2×2 mesh, with the ions' part from the harmonic modes at Γ. One soft mode can dominate that part in a cell, so these are medians over every cell.", "known_error": "These weren't themselves checked against measurements. In 356 oxide cells both constants were a median 2% above those of a method in VASP, whose static constant erred by about 25% against measured oxides. That one was 1.6 to 1.8 times too high for five of nine films with much La or Zr, and only 0.4 to 0.6 of the four highest measured constants, those of Nb₂O₅, SrTa₂O₆, LaLuO₃ and a bismuth borate.", "electronic_dielectric_constant": 5.14, "static_dielectric_constant": 23.3, "mean_born_charges_e": {"Hf": 4.84, "Lu": 3.81, "N": -3.15, "O": -2.58, "Si": 3.46, "Zr": 4.9}}, "notes_on_the_results": {"remarks": ["1 of the 6 melts showed Bragg peaks at first, and ended amorphous only when cooled again, faster."]}, "run_times": ["r²SCAN+rVV10 relaxation, perturbation theory with a field and Allen–Feldman sums in our DFT code, 6 runs (100 to 105 atoms): 697 to 936 s each on 16 vCPUs (AMD EPYC)."]}